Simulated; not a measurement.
{"formula": "CaTa4O11", "space_group": "P6_322", "property": "band gap", "method": {"name": "HSE06, without phonons or spin–orbit coupling, but for the values that name the coupling", "program": "dft", "known_error": "In our tests on 35 oxides of early transition metals to which it gave over 4 eV, HSE06's gap was always wider than the measured one, mostly an edge of absorption, by 1.0 eV on average."}, "notes": ["HSE06's band edges were sought on its k-mesh, at points where the ground state's bands lie at or near their edges, and where its own levels pointed to a narrower gap. So a place that symmetry doesn't fix is usually taken from those bands, and is only rough.", "The change that spin–orbit coupling makes to the gap is from HSE06 made self-consistent with it.", "Coordinates of k are in the reciprocal axes of the conventional cell."], "structure": {"cell": {"a": 6.221, "c": 12.287}, "sites": [["Ca", "2c", "1/3", "2/3", 0.25], ["Ta", "2d", "1/3", "2/3", 0.75], ["Ta", "6g", 0.6415, 0, 0], ["O", "4f", "1/3", "2/3", 0.034], ["O", "6g", 0.2457, 0, 0], ["O", "12i", 0.0545, 0.4343, 0.6557]], "relaxed_in": "r²SCAN", "starting_structure": "a measured one from the Crystallography Open Database"}, "values": {"band_gap_eV": 5.15, "gap_type": "indirect", "valence_top_at": "A", "conduction_bottom_at": "near k = (0.32, 0.32, 0.2)", "least_direct_gap_eV": 5.22, "least_direct_gap_at": "near k = (0, 0, 0.25)", "band_gap_with_spin_orbit_eV": 4.93, "least_direct_gap_with_spin_orbit_eV": 5.09}, "measured": ["Measured: band gap 4.4 eV (powder).", "Measured: band gap 4.5 eV (optical transmission)."], "ground_state": {"method": "r²SCAN", "program": "dft", "energy_above_hull_meV_per_atom": 0, "band_gap_eV": 4.09, "band_gap_with_spin_orbit_eV": 3.88, "magnetic_order": "none"}, "run_times": {"this_property": ["HSE06 single point with band energies, 2 runs (32 atoms, 18 k-points): 62 s (bands at 2 k-points) and 88 s (bands at 4 k-points) on 16 vCPUs (AMD EPYC).", "HSE06+SOC single point with band energies (32 atoms, 18 k-points, bands at 4 k-points): 17 min on 16 vCPUs (AMD EPYC).", "Together these used 5.2 vCPU-hours."]}}